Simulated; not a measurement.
{"subject": "Diffusion of one Ru adatom at an A step (with a square microfacet), with Sn in every third site of its edge, of Ru(0001)", "series": ["Ru adatoms at an A step (with a square microfacet) of Ru(0001), with a solute in its edge, in which the solute changes"], "substrate": "The cell has Ru₁₀₇Sn and one adatom, in 8.07 × 19.12 Å at 90°, and is 24.5 Å high. It was cut from the hcp crystal (a = 2.691 Å in PBEsol, and r²SCAN+rVV10's c/a of 1.577), with close-packed rows along x, and its lowest 54 atoms are held. The slab is the vicinal (1 0 -1 8) face, whose straight steps have no kinks and lie only four or five rows apart. The added element's arrangement is a chosen model, and wasn't compared with others, such as mixed, clustered or misfitted ones. The clean slab was relaxed in each semilocal method, also from one random shake, which found nothing lower by over 0.02 eV. No other reconstruction was tried, whatever the real face does.", "method": {"PBEsol": "Plane-wave PAW in the DFT code, with a cutoff of 420 eV (the middle of a smooth one), 4 × 2 k-points shifted off Γ, Gaussian smearing of 0.15 eV extrapolated to zero, and a dipole correction. Spin is collinear, with a free moment. Each site and saddle is converged to 0.03 eV/Å on DFT's own forces, and each saddle's DFT curvature along its path is negative or nearly zero, unless a doubt says otherwise. Forces had an SCF tolerance of 1e-6 eV an atom, which is looser than the default. Each energy had the default, and the program's search for lower electronic states. In a magnetic slab that search keeps the order of the slab's moments.", "r²SCAN+rVV10": "Converged in the same way at its own lattice constant (+0.2%), with a cutoff of 450 eV. PBEsol's points didn't give its barriers, so it had a search of its own, from those paths.", "RPBE": "Converged in the same way at its own lattice constant (+1.6%), with a cutoff of 420 eV. Its points began at PBEsol's, and it had no search of its own for other sites or paths.", "search": "The learned potential PET-MAD-S v1.6.0 and then PET-OMAD-S v1.0.0, corrected to this case's 62 PBEsol points, proposed the structures. From 32 unlike places it found 13 sites and traced 12 paths between sites, and 6 exchanges with one surface atom, of which DFT followed the lowest if it came within about 0.6 eV of the hops. Every energy here is DFT's, but which sites a saddle joins, and the stability of each point in other directions, rest on that corrected potential.", "left_out": "The energies have no zero-point or thermal part, and no spin–orbit coupling. The cell is neutral, and the surface has no defects but those named."}, "known_errors": ["Against 5 measured barriers along steps, r²SCAN+rVV10's median error is 35% (0.27 eV), and against 10 measured Ehrlich–Schwoebel barriers it is 0.15 eV (120% of their mean size), with 0.68 eV the worst. PBEsol's are 39% and 136%, and RPBE's 30% and 98%. Always guessing the median measured value would err by 18% and 0.05 eV (44%), so both miss our marks. It was noticed afterwards that one measured descent probably counts from a trap at the step's brink. Counted so, r²SCAN+rVV10's median error falls to 0.10 eV (85%), which still misses. Real steps have kinks, at which descent can be easier. On flat faces, mostly of metals, r²SCAN+rVV10's barriers have a median error of 26% against 87 measurements, which misses our mark of 20%.", "Against 26 measured adsorption energies of metal atoms, nearly all on metals, r²SCAN+rVV10's median error is 26% (0.53 eV; always guessing the measured median gives 15%), and it binds too strongly in 21. That misses our mark of 10%.", "A harder search from other starts, begun on another potential, was made for 7 random cases of this sort (1 slower one had not ended, and may do worse). It changed none of 27 barriers by over 0.03 eV, and 1 more had a value in only one of the searches. Rearranged structures are only met by chance, and it met one over 0.1 eV below the usual search's lowest in none of those cases.", "In 4 random cases at steps, one more layer with a finer k-mesh and more vacuum changed barriers by a mean of 0.02 eV (4% of their mean size) and at most 0.05 eV, and adsorption energies by a mean of 0.01 eV (1% or less of their mean size) and at most 0.01 eV. It changed one case's Ehrlich–Schwoebel barriers by more, from +0.09 to -0.06 eV by a hop, and from -0.07 to -0.16 by exchange. Wider terraces weren't tried. "], "meanings": "An adsorption energy is from the clean slab and the free atom, and is negative where the atom binds. The terrace's hop runs along the step, between the first and second rows behind the edge's own. A barrier for descending counts from the lowest site at the brink, or from the terrace's if the brink has none. An Ehrlich–Schwoebel barrier is the descent's saddle less that of the terrace's hop. In an exchange the adatom takes the place of an atom of the edge, and pushes it out to the step's foot. Exchange on the terrace and along the foot isn't covered, though on some (100) faces it is the terrace's easier move.", "doubts": ["Some of these results are doubtful; see the notes after them."], "energies_eV": {"barrier for hopping along the step's foot": {"PBEsol": 1.607, "r²SCAN+rVV10": 1.278, "RPBE": 1.35}, "barrier for descending by a hop": {"PBEsol": 1.1, "r²SCAN+rVV10": 0.806, "RPBE": 0.841}, "barrier for descending by exchange": {"PBEsol": 0.47, "r²SCAN+rVV10": 0.411, "RPBE": 0.454}, "energy at the step's foot, from the terrace": {"PBEsol": -1.253, "RPBE": -1.005}, "adsorption energy at the step's foot": {"PBEsol": -7.368, "r²SCAN+rVV10": -6.312, "RPBE": -5.668}, "adsorption energy in the rearranged structure": {"PBEsol": -7.732}}, "agreement_between_methods": ["The barrier for hopping along the step's foot spans 0.329 eV among these 3 methods, or 23% of their mean size.", "They disagree on the sign of the Ehrlich–Schwoebel barrier, by exchange.", "The adsorption energy at the step's foot spans 1.700 eV among these 3 methods, or 26% of their mean size.", "Of descent by a hop and descent by exchange, descent by exchange is lower in PBEsol, r²SCAN+rVV10 and RPBE."], "rates_per_second": {"about": "At 25, 100, 250 and 400 °C, for crossing one copy of that saddle from the site that its barrier counts from, by transition-state theory with no tunnelling or recrossing. Every method takes PBEsol's prefactors, which treat the adatom alone, on a held slab, as a quantum harmonic oscillator. The prefactors haven't been checked against measurements, and an error of 0.1 eV in a barrier changes a rate 49-fold at 25 °C and 5.6-fold at 400 °C.", "hopping on the terrace": {"prefactor": "3.4e12, 3.3e12, 3.3e12, 3.3e12 (from vibrations of 3.5, 3.7 and 6.7 THz at the site, and 4.2 and 6.3 THz across the saddle)", "PBEsol": "7.4e-2, 4.1e1, 5.5e4, 3.0e6", "r²SCAN+rVV10": "3.7e3, 2.3e5, 2.6e7, 3.6e8", "RPBE": "2.4e0, 6.7e2, 4.0e5, 1.4e7", "fastest_over_slowest": "5.0e4, 5.7e3, 4.8e2, 1.2e2"}, "hopping along the step's foot": {"prefactor": "7.1e12, 7.0e12, 7.0e12, 6.9e12 (from vibrations of 4.0, 4.1 and 6.1 THz at the site, and 2.9 and 5.2 THz across the saddle)", "PBEsol": "4.9e-15, 1.4e-9, 2.3e-3, 6.4e0", "r²SCAN+rVV10": "1.8e-9, 3.9e-5, 3.4e0, 1.9e3", "RPBE": "1.1e-10, 4.1e-6, 6.9e-1, 5.4e2", "fastest_over_slowest": "3.6e5, 2.8e4, 1.5e3, 2.9e2"}, "descending by a hop": {"prefactor": "4.8e12, 4.7e12, 4.7e12, 4.6e12 (from vibrations of 3.3, 3.3 and 6.7 THz at the site, and 2.9 and 5.6 THz across the saddle)", "PBEsol": "1.2e-6, 6.5e-3, 1.2e2, 2.7e4", "r²SCAN+rVV10": "1.1e-1, 6.1e1, 8.0e4, 4.3e6", "RPBE": "2.9e-2, 2.1e1, 3.7e4, 2.3e6", "fastest_over_slowest": "9.3e4, 9.3e3, 6.8e2, 1.6e2"}, "descending by exchange": {"prefactor": "3.4e12, 3.3e12, 3.3e12, 3.3e12 (assumed to be that for hopping on the terrace, so these rates may be tenfold off or more)", "PBEsol": "3.8e4, 1.5e6, 9.8e7, 1.0e9", "r²SCAN+rVV10": "3.8e5, 9.4e6, 3.6e8, 2.8e9", "RPBE": "7.1e4, 2.5e6, 1.4e8, 1.3e9", "fastest_over_slowest": "9.9, 6.3, 3.7, 2.8"}}, "sites_and_saddles_in_PBEsol": {"terrace site": {"nearest_neighbours_A": "1 Ru at 2.33, 2 Ru at 2.36", "distance_beyond_the_edge's_row_A": -3.08, "height_over_the_edge's_row_A": 1.73, "most_displaced_atom_of_the_slab": "Ru, by 0.16 Å", "adatom's_Bader_charge_e": -0.06, "adatom's_Hirshfeld_moment_muB": 0.0, "change_in_the_work_function_eV": -0.27, "atoms_around_the_adatom_A": "Ru 0.00 0.00 0.00; Ru 0.00 -1.24 -1.98; Ru -1.46 1.23 -1.40; Ru 1.46 1.23 -1.40; Ru -2.69 -1.06 -1.99; Ru 2.69 -1.06 -1.99; Sn 0.00 3.61 -0.66; Ru 0.00 0.92 -3.66"}, "saddle on the terrace": {"nearest_neighbours_A": "1 Ru at 2.28, 1 Ru at 2.29, 1 Ru at 2.62", "distance_beyond_the_edge's_row_A": -3.5, "height_over_the_edge's_row_A": 1.72, "most_displaced_atom_of_the_slab": "Ru, by 0.32 Å", "adatom's_Bader_charge_e": -0.06, "adatom's_Hirshfeld_moment_muB": 0.0, "change_in_the_work_function_eV": -0.23, "adatom's_rough_share_of_the_motion_along_the_path": 0.88, "atoms_around_the_adatom_A": "Ru 0.00 0.00 0.00; Ru 0.54 1.80 -1.30; Ru -1.02 -0.82 -1.88; Ru 1.76 -0.71 -1.80; Ru -2.28 1.65 -1.35; Ru 3.15 1.60 -1.37; Ru 0.39 -2.95 -2.40; Ru -0.92 1.32 -3.54; Ru -0.96 3.85 -0.91; Ru 0.39 -0.94 -4.05; Ru 1.75 1.34 -3.56; Ru -3.67 -0.63 -1.91"}, "site at the brink": {"energy_over_the_terrace_site_eV": 0.28, "nearest_neighbours_A": "2 Ru at 2.35, 1 Ru at 2.38", "distance_beyond_the_edge's_row_A": -0.71, "height_over_the_edge's_row_A": 1.76, "most_displaced_atom_of_the_slab": "Ru, by 0.18 Å", "adatom's_Bader_charge_e": -0.07, "adatom's_Hirshfeld_moment_muB": 0.0, "change_in_the_work_function_eV": -0.25, "atoms_around_the_adatom_A": "Ru 0.00 0.00 0.00; Ru 1.37 1.14 -1.53; Ru -1.38 1.14 -1.53; Ru 0.00 -1.23 -2.04; Ru 2.67 -1.14 -2.03; Ru -2.67 -1.14 -2.03; Ru 0.00 0.89 -3.69"}, "saddle of the descent by a hop": {"energy_over_the_terrace_site_eV": 1.381, "nearest_neighbours_A": "2 Ru at 2.32", "distance_beyond_the_edge's_row_A": 0.88, "height_over_the_edge's_row_A": 1.73, "most_displaced_atom_of_the_slab": "Ru, by 0.05 Å", "adatom's_Bader_charge_e": 0.02, "adatom's_Hirshfeld_moment_muB": 1.52, "cell's_moment_muB": 1.65, "change_in_the_work_function_eV": -0.26, "adatom's_rough_share_of_the_motion_along_the_path": 0.92, "atoms_around_the_adatom_A": "Ru 0.00 0.00 0.00; Ru 1.32 -0.47 -1.85; Ru -1.32 -0.47 -1.85; Ru 0.00 -2.61 -2.36; Ru -1.35 1.64 -3.50; Ru 1.35 1.64 -3.50; Ru 0.00 -0.66 -4.05"}, "saddle of the descent by exchange": {"energy_over_the_terrace_site_eV": 0.75, "nearest_neighbours_A": "1 Ru at 2.29, 1 Ru at 2.36, 1 Ru at 2.49", "distance_beyond_the_edge's_row_A": -1.0, "height_over_the_edge's_row_A": 1.52, "most_displaced_atom_of_the_slab": "Ru, by 0.58 Å", "adatom's_Bader_charge_e": -0.09, "adatom's_Hirshfeld_moment_muB": 0.0, "change_in_the_work_function_eV": -0.16, "adatom's_rough_share_of_the_motion_along_the_path": 0.48, "atoms_around_the_adatom_A": "Ru 0.00 0.00 0.00; Ru 0.25 1.87 -1.30; Ru -1.26 -1.00 -1.73; Ru 1.50 -1.03 -1.69; Ru -2.38 1.26 -1.19; Sn 2.95 1.37 -0.89; Ru -1.17 1.10 -3.35; Ru 1.53 1.09 -3.40; Ru 0.18 -3.18 -2.26; Ru 0.17 -1.17 -3.91"}, "site at the step's foot": {"energy_over_the_terrace_site_eV": -1.253, "nearest_neighbours_A": "2 Ru at 2.45, 2 Ru at 2.56, 1 Ru at 2.59", "distance_beyond_the_edge's_row_A": 2.29, "height_over_the_edge's_row_A": -0.1, "most_displaced_atom_of_the_slab": "Ru, by 0.07 Å", "adatom's_Bader_charge_e": -0.03, "adatom's_Hirshfeld_moment_muB": 0.0, "change_in_the_work_function_eV": -0.07, "atoms_around_the_adatom_A": "Ru 0.00 0.00 0.00; Ru -1.40 -0.16 -2.00; Ru 1.40 -0.16 -2.00; Ru -1.27 -2.18 -0.40; Ru 1.27 -2.18 -0.40; Ru 0.00 2.11 -1.51; Ru 0.00 -2.45 -2.55; Ru -2.70 2.12 -1.57; Ru 2.70 2.12 -1.57; Ru 0.00 1.06 -3.93"}, "saddle along the step's foot": {"energy_over_the_terrace_site_eV": 0.354, "nearest_neighbours_A": "1 Ru at 2.38, 1 Ru at 2.54, 1 Ru at 2.58, 1 Sn at 2.77", "distance_beyond_the_edge's_row_A": 2.96, "most_displaced_atom_of_the_slab": "Sn, by 0.10 Å", "adatom's_Bader_charge_e": -0.03, "adatom's_Hirshfeld_moment_muB": 1.26, "cell's_moment_muB": 1.62, "change_in_the_work_function_eV": -0.12, "adatom's_rough_share_of_the_motion_along_the_path": 0.9, "atoms_around_the_adatom_A": "Ru 0.00 0.00 0.00; Ru 0.06 -0.81 -2.24; Ru -1.30 1.43 -1.64; Ru 1.40 1.42 -1.64; Sn 0.05 -2.77 -0.13; Ru -2.64 -0.80 -2.13; Ru 2.75 -0.80 -2.14; Ru 0.05 3.75 -1.19; Ru -2.70 -2.92 -0.54; Ru 2.81 -2.92 -0.54"}, "rearranged structure": {"energy_over_the_terrace_site_eV": -1.617, "nearest_neighbours_A": "1 Ru at 2.52, 1 Ru at 2.53, 1 Ru at 2.57, 1 Ru at 2.59, 1 Ru at 2.67, 1 Ru at 2.68, 1 Ru at 2.71, 1 Sn at 2.79", "distance_beyond_the_edge's_row_A": -0.01, "height_over_the_edge's_row_A": 0.01, "most_displaced_atom_of_the_slab": "Sn, by 2.63 Å, with its neighbours 1 Ru at 2.75, 2 Ru at 2.76, 2 Ru at 2.79 Å", "adatom's_Bader_charge_e": -0.12, "adatom's_Hirshfeld_moment_muB": 0.0, "change_in_the_work_function_eV": 0.0, "atoms_around_the_adatom_A": "Ru 0.00 0.00 0.00; Ru -1.34 -0.18 -2.13; Ru 1.35 -0.18 -2.14; Ru 1.35 -2.14 -0.49; Ru -1.35 -2.15 -0.50; Ru -0.03 2.10 -1.66; Ru -2.68 0.00 -0.01; Ru 2.71 0.00 0.00; Sn 1.35 2.33 0.71; Ru 0.01 -2.46 -2.67; Ru -2.68 2.12 -1.63; Ru 2.74 2.10 -1.66; Ru 0.01 1.05 -4.04"}}, "clean_surface": {"work_function_eV": {"PBEsol": 4.83, "r²SCAN+rVV10": 4.82, "RPBE": 4.54}, "largest_Hirshfeld_moment_of_an_atom_muB": {"PBEsol": 0.0, "r²SCAN+rVV10": 1.01, "RPBE": 0.0}}, "free_atom": {"moment_muB": {"PBEsol": 4.0, "r²SCAN+rVV10": 4.0, "RPBE": 4.0}}, "notes_on_the_results": {"doubts": ["The search met a structure in which the atom has gone beneath the surface, or displaced or reacted with its atoms, and which is 0.36 eV lower in PBEsol. So any barriers are those of a metastable adatom, and the barrier to that structure, which wasn't calculated, may be lower.", "The separate search in r²SCAN+rVV10 gave a lower barrier for hopping on the terrace. Its saddle isn't quite PBEsol's, so the difference may be a missed path's, and not the functional's.", "At the saddle along the step's foot the curvature along the estimated path is +0.17 eV/Å² in r²SCAN+rVV10, so it may be a shallow dip beside a slightly higher saddle.", "The methods give the adatom unlike spins at its lowest site, with 0.0 μB in PBEsol, 1.0 μB in r²SCAN+rVV10 and 0.0 μB in RPBE.", "The clean slab is magnetic in r²SCAN+rVV10 (up to 1.01 μB on an atom), but not in PBEsol and RPBE. That magnetism may be an error of the functional, which its values then carry."]}, "run_times": ["r²SCAN+rVV10 relaxation of a bulk metal in the DFT code (2 atoms): 12 s on 8 vCPUs (AMD EPYC).", "r²SCAN+rVV10 relaxation of a clean slab (108 atoms): 5,792 s on 16 vCPUs (AMD EPYC).", "PBEsol relaxation of a bulk metal in the DFT code (2 atoms): 8 s on 8 vCPUs (AMD EPYC).", "PBEsol relaxation of a clean slab, 2 runs (108 atoms): 229 to 696 s each on 16 vCPUs (AMD EPYC).", "search for sites and paths on the learned potential PET-MAD-S v1.6.0 (109 atoms): 788 s on 8 vCPUs (AMD EPYC).", "PBEsol single points that steer the search in the DFT code, 14 runs (109 atoms): 162 to 731 s each on 16 vCPUs (AMD EPYC).", "search for sites and paths on the learned potential PET-OMAD-S v1.0.0, corrected to the DFT points so far, 7 runs (109 atoms): 263 to 923 s each on 8 vCPUs (AMD EPYC, Intel Xeon).", "PBEsol points that settle a minimum, and its search for lower states, in the DFT code, 4 runs (109 atoms): 823 to 1,492 s each on 16 vCPUs (AMD EPYC).", "PBEsol points that settle a saddle, and its search for lower states, in the DFT code, 4 runs (109 atoms): 1,032 to 4,669 s each on 16 vCPUs (AMD EPYC).", "PBEsol single point of a clean slab, with the search for lower states, in the DFT code (108 atoms): 719 s on 16 vCPUs (AMD EPYC).", "PBEsol states of a free atom in the DFT code (1 atoms): 14 s on 8 vCPUs (AMD EPYC).", "PBEsol single points for the adatom's vibrations in the DFT code, 6 runs (109 atoms): 439 to 1,109 s each on 16 vCPUs (AMD EPYC).", "r²SCAN+rVV10 single point of a clean slab, with the search for lower states, in the DFT code (108 atoms): 6,829 s on 16 vCPUs (AMD EPYC).", "r²SCAN+rVV10 states of a free atom in the DFT code (1 atoms): 40 s on 8 vCPUs (AMD EPYC).", "r²SCAN+rVV10 points that settle a minimum, and its search for lower states, in the DFT code, 3 runs (109 atoms): 3,115 to 3,803 s each on 32 vCPUs (AMD EPYC).", "r²SCAN+rVV10 points that settle a saddle, and its search for lower states, in the DFT code, 4 runs (109 atoms): 5,597 to 7,872 s each on 32 vCPUs (AMD EPYC).", "RPBE relaxation of a bulk metal in the DFT code (2 atoms): 8 s on 8 vCPUs (AMD EPYC).", "RPBE relaxation of a clean slab, 2 runs (108 atoms): 476 to 961 s each on 16 vCPUs (AMD EPYC).", "RPBE single point of a clean slab, with the search for lower states, in the DFT code (108 atoms): 648 s on 16 vCPUs (AMD EPYC).", "RPBE states of a free atom in the DFT code (1 atoms): 16 s on 8 vCPUs (AMD EPYC).", "RPBE points that settle a minimum, and its search for lower states, in the DFT code, 3 runs (109 atoms): 628 to 920 s each on 16 vCPUs (AMD EPYC).", "RPBE points that settle a saddle, and its search for lower states, in the DFT code, 4 runs (109 atoms): 982 to 2,515 s each on 16 vCPUs (AMD EPYC, Intel Xeon).", "PBEsol points that settle a saddle, and its search for lower states, in the DFT code (109 atoms): 56 s on one H100.", "r²SCAN+rVV10 points that settle a saddle, and its search for lower states, in the DFT code, 7 runs (109 atoms): 201 to 423 s each on one H100.", "search for sites and paths on the learned potential PET-OMat-S v1.0.0, corrected to the DFT points so far (109 atoms): 436 s on 8 vCPUs (Intel Xeon).", "r²SCAN+rVV10 single points that steer the search in the DFT code, 14 runs (109 atoms): 40 to 126 s each on one H100.", "search for sites and paths on the learned potential PET-OMAD-S v1.0.0, corrected to the DFT points so far, 5 runs (109 atoms): 281 to 405 s each on 16 vCPUs (AMD EPYC).", "r²SCAN+rVV10 points that settle a minimum, and its search for lower states, in the DFT code, 2 runs (109 atoms): 216 to 243 s each on one H100.", "RPBE points that settle a saddle, and its search for lower states, in the DFT code (109 atoms): 66 s on one H100."]}